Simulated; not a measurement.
{"formula": "V2CoRh9", "space_group": "P4/mmm", "property": "band gap", "method": {"name": "HSE06, without phonons or spin–orbit coupling", "program": "dft", "known_error": "In our tests HSE06 closed several narrow gaps, of up to 0.3 eV, and an optical one of 0.75 eV. A zero can also be false where the real crystal has a lower symmetry."}, "notes": ["The remaining notes are on the crystal's structure and ground state.", "r²SCAN puts the magnetic metals Cr, Fe and Co too low in energy beside many of their compounds, so one that has been made can seem unstable, most of all where that element is among its competing phases.", "r²SCAN can give a metal moments that are too large, or that the real one lacks, and can choose the wrong order."], "structure": {"cell": {"a": 3.77, "c": 11.3}, "sites": [["V", "2g", 0, 0, 0.3292], ["Co", "1a", 0, 0, 0], ["Rh", "1c", 0.5, 0.5, 0], ["Rh", "2e", 0, 0.5, 0.5], ["Rh", "2h", 0.5, 0.5, 0.3344], ["Rh", "4i", 0, 0.5, 0.1693]], "relaxed_in": "r²SCAN", "starting_structure": "a calculated one from the Alexandria database"}, "values": {"band_gap_eV": 0.0}, "ground_state": {"method": "r²SCAN", "program": "dft", "energy_above_hull_meV_per_atom": 20, "band_gap_eV": 0.0, "magnetic_order": "antiferromagnetic"}, "run_times": {"this_property": ["HSE06 single point with band energies (24 atoms, 56 k-points, bands at 12 k-points, spin-polarised): 4.1 min on 32 vCPUs (Intel Xeon).", "HSE06 single point (24 atoms, 56 k-points, spin-polarised): 2.7 min on 16 vCPUs (AMD EPYC).", "Together these used 2.9 vCPU-hours."]}}